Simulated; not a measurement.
{"formula": "Sc3Hf3MnSb2", "space_group": "P-62m", "property": "magnetic ground state among collinear orders", "method": {"name": "r²SCAN", "program": "dft", "known_error": "On metals of V to Ni other than oxides and halides in our tests, it told rightly whether a magnet has a net moment or is an antiferromagnet in 82 of 96, made strong magnets' net moments 14% too large on average, and gave moments to 13 of 22 that have no magnetic order. Its competing phases and elements may have used any of our builds. Put on one zero, their energies agreed within 0.13 meV per atom in nine of ten, but about one magnetic run in fifty ended in another state."}, "notes": ["The moments are spins alone, and a site's is that within a sphere whose radius is about 0.4 of its atom's shortest bond.", "The values with spin–orbit coupling rest on a further run, with no atom moved and the spins started along c. All the others leave it out.", "The polarisation is averaged over about 0.1 eV.", "Moments that are too large can reverse the polarisation's sign, as they do in iron.", "In our tests r²SCAN made most magnetic metals' net moments too large, a few by over half. A weak moment can be several times too large, and even a large one may not be real."], "caution": "Some of these results are doubtful; see the notes after them.", "structure": {"cell": {"a": 7.618, "c": 3.949}, "sites": [["Sc", "3f", 0.3959, 0, 0], ["Hf", "3g", 0.7693, 0, 0.5], ["Mn", "1a", 0, 0, 0], ["Sb", "2d", "1/3", "2/3", 0.5]], "relaxed_in": "r²SCAN", "starting_structure": "a calculated one from the Open Quantum Materials Database"}, "values": {"magnetic_order": "ferromagnetic", "kind_of_order_is_decided_in_this_method": true, "net_moment_μB_per_formula_unit": 2.39, "magnetisation_T": 0.14, "site_moments_μB": {"Hf": -0.07, "Mn": 2.65}, "spin_polarisation_at_fermi_level_percent": 65, "with_spin_orbit": {"sizes_of_spin_moments_μB": {"Mn": 2.65}, "net_spin_moment_μB_per_formula_unit": 2.35}, "without_it_on_the_same_k_points": {"sizes_of_spin_moments_μB": {"Mn": 2.65}, "net_spin_moment_μB_per_formula_unit": 2.35}, "list_of_orders": [{"order": "parallel spins", "energy_meV_per_magnetic_atom": 0}, {"order": "spins opposed in none of the Mn–Mn pairs at 3.95 Å and 2/3 at 7.62 Å", "energy_meV_per_magnetic_atom": 10.6}, {"order": "spins opposed in half of the Mn–Mn pairs at 3.95 Å and none at 7.62 Å", "energy_meV_per_magnetic_atom": 69}, {"order": "spins opposed in all of the Mn–Mn pairs at 3.95 Å and none at 7.62 Å", "energy_meV_per_magnetic_atom": 105}]}, "ground_state": {"method": "r²SCAN", "program": "dft", "energy_above_hull_meV_per_atom": 50}, "notes_on_the_results": {"notes": ["By their coarse meshes of k-points, the list's energies can be several meV off.", "This is the lowest state found from ten collinear starts. The list's distances and energies, per Mn, are from rougher runs with fewer k-points, on the structure relaxed from parallel spins. With the two compared states relaxed and with the full k-points, the best other state lies 10.6 meV per Mn higher. The list leaves out further states, from +110 up."]}}